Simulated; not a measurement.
{"formula": "Mg6Si2N", "space_group": "Fm-3m", "property": "phonon-limited electrical resistivity", "method": {"name": "Harmonic phonons and their coupling to the electrons by linear response in r²SCAN, without spin–orbit coupling, and then the Boltzmann equation, whose result our own script scales to the converged plasma energy", "program": "dft", "known_error": "In our tests it gave 0.35 to 1.6 times the measured resistivities of 37 compounds, and typically 0.85 times."}, "notes": ["The mesh of phonons stands for a supercell 12 Å wide. The electrons' smearing of 0.4 eV, with which the phonons were calculated, can hide a weak charge-density wave. For the sums over the Fermi surface, the phonons and their coupling were interpolated onto a much denser mesh.", "The wire is a square one along an edge of the cubic cell, whose walls scatter every electron diffusely. Wires in other directions may differ: in our two tests on cubic metals, they gave up to 7% more in NiAl, and about twice as much in ReO₃.", "In our tests on 20 superconductors, λ in r²SCAN was typically 1.5 times the value inferred from experiment."], "caution": "Some of these results are doubtful; see the notes after them.", "values": {"resistivity_300K_microohm_cm": 45, "resistivity_rise_300K_percent_per_K": 0.39, "resistivity_77K_microohm_cm": 5.1, "resistivity_of_8nm_wire_along_best_of_three_axes_300K_microohm_cm": 64, "current_weighted_mean_free_path_300K_nm": 5.5, "drude_lifetime_300K_fs": 9.5, "electronic_thermal_conductivity_by_wiedemann_franz_300K_W_per_m_K": 16, "plasma_energy_eV": 3.4, "root_mean_square_fermi_speed_1e6_m_per_s": 0.45, "states_of_both_spins_at_fermi_level_per_eV_per_atom": 0.36, "electron_phonon_coupling_lambda": 0.45, "transport_electron_phonon_coupling": 0.45, "phonon_energy_below_which_half_of_the_transport_coupling_lies_meV": 24, "phonon_energy_below_which_half_of_the_resistivity_at_77K_lies_meV": 21}, "structure": {"cell": {"a": 8.46}, "sites": [["Mg", "24e", 0.2465, 0, 0], ["Si", "8c", 0.25, 0.25, 0.25], ["N", "4a", 0, 0, 0]], "relaxed_in": "r²SCAN", "starting_structure": "a guess, made by putting other elements into a known structure and scaling its cell"}, "ground_state": {"method": "r²SCAN", "program": "dft", "energy_above_hull_meV_per_atom": 128, "magnetic_order": "none"}, "notes_on_the_results": {"notes": ["The density of states is averaged over much less than 0.1 eV, and a mean over that range differs from it.", "In μΩ cm, the resistivity is 1207 times the transport coupling, λ_tr, over the square of the plasma energy in eV, times 0.92 for how fully 300 K excites the phonons, and times 1.03 for the rest: the current favours the states that scatter least, and the bands change within kT of the Fermi level. The rise with temperature and the value at 77 K are by Ziman's formula, which at 77 K lay 10 to 80% above the full Boltzmann equation in our tests.", "The mean free path isn't scaled to the converged plasma energy, and its convergence with the mesh for the Fermi surface wasn't checked. With an eighth of the points on the mesh for the Fermi surface, the resistivity comes out 1% lower, and the wire's differs by under 1%. The full mesh's density of states is within 3% of the converged one. The phonons' own mesh wasn't refined."]}, "run_times": {"this_property": ["r²SCAN single point (9 atoms, 4×4×4 k-mesh): 5 s on 4 vCPUs (AMD EPYC).", "r²SCAN relaxation (9 atoms, 7×7×7 k-mesh, 2 steps): 7 s on 4 vCPUs (AMD EPYC).", "r²SCAN relaxation (9 atoms, 9×9×9 k-mesh, 2 steps): 6 s on 16 vCPUs (AMD EPYC).", "r²SCAN DFPT electron–phonon coupling with its ground state, Boltzmann resistivity and Eliashberg equations (9 atoms, 6×6×6 k-mesh, 2×2×2 q-mesh, 16×16×16 fine k- and q-mesh): 7.0 min on 16 vCPUs (AMD EPYC).", "Together these used 1.9 vCPU-hours."]}}